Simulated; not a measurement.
{"formula": "CsYGeSe3", "space_group": "P2_1/m", "property": "electric field gradients and quadrupole couplings", "method": {"name": "r²SCAN+rVV10", "program": "dft", "known_error": "In our tests on 74 crystals, 83 quadrupole couplings of various elements lay typically 10% from the measured ones, and within 25% four times in five, though small ones can be far off."}, "notes": ["The gradients are for atoms at rest. Vzz is the tensor's principal value of largest size. A coupling is the size of eQVzz/h, for the isotope's tabulated quadrupole moment Q (Stone, IAEA, INDC(NDS)-0833, 2021). A site's number counts its element's sites in the structure's order.", "The remaining notes are on the crystal's structure and ground state.", "The gap in r²SCAN+rVV10 is typically 20 to 30% too narrow, by our tests."], "caution": "Some of these results are doubtful; see the notes after them.", "structure": {"cell": {"a": 9.073, "b": 4.038, "c": 11.424, "beta": 112.48}, "sites": [["Cs", "2e", 0.2323, 0.25, 0.2782], ["Y", "2e", 0.6322, 0.25, 0.1563], ["Ge", "2e", 0.1257, 0.25, 0.5578], ["Se", "2e", 0.1226, 0.25, 0.7708], ["Se", "2e", 0.6032, 0.25, 0.9014], ["Se", "2e", 0.6772, 0.25, 0.4207]], "relaxed_in": "r²SCAN+rVV10", "starting_structure": "a calculated one from the Alexandria database"}, "values": {"sites": {"Cs": {"Vzz_1e21_V_per_m2": -7.72, "asymmetry": 0.63, "Vzz_axis": "at 40° to its shortest bond (to Se)", "isotope": "133Cs", "quadrupole_coupling_size_MHz": 0.64, "highest_NQR_line_MHz": 0.131}, "Y": {"Vzz_1e21_V_per_m2": 0.78, "asymmetry": 0.57}, "Ge": {"Vzz_1e21_V_per_m2": -8.5, "asymmetry": 0.3, "isotope": "73Ge", "quadrupole_coupling_size_MHz": 40.3, "highest_NQR_line_MHz": 6.67}, "Se1": {"Vzz_1e21_V_per_m2": 25.4, "asymmetry": 0.09}, "Se2": {"Vzz_1e21_V_per_m2": 1.7, "asymmetry": 0.84}, "Se3": {"Vzz_1e21_V_per_m2": -20.6, "asymmetry": 0.8}}}, "ground_state": {"method": "r²SCAN+rVV10", "program": "dft", "energy_above_hull_meV_per_atom": 24, "magnetic_order": "none"}, "notes_on_the_results": {"notes": ["Where the asymmetry is near 1, Vzz's sign and axis say little."]}, "run_times": {"this_property": ["r²SCAN+rVV10 single point with electric field gradients (12 atoms, 120 k-points): 11 s on 16 vCPUs (Intel Xeon)."]}}